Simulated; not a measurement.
{"formula": "Sc4GaSiN2", "space_group": "P-6m2", "property": "electric field gradients and quadrupole couplings", "method": {"name": "r²SCAN", "program": "dft", "known_error": "In our tests on 74 crystals, 83 quadrupole couplings of various elements lay typically 10% from the measured ones, and within 25% four times in five, though small ones can be far off."}, "notes": ["The gradients are for atoms at rest. Vzz is the tensor's principal value of largest size. A coupling is the size of eQVzz/h, for the isotope's tabulated quadrupole moment Q (Stone, IAEA, INDC(NDS)-0833, 2021). A site's number counts its element's sites in the structure's order."], "caution": "Some of these results are doubtful; see the notes after them.", "structure": {"cell": {"a": 3.22, "c": 13.701}, "sites": [["Sc", "2g", 0, 0, 0.3453], ["Sc", "2h", "1/3", "2/3", 0.1659], ["Ga", "1a", 0, 0, 0], ["Si", "1d", "1/3", "2/3", 0.5], ["N", "2i", "2/3", "1/3", 0.2551]], "relaxed_in": "r²SCAN", "starting_structure": "a calculated one from the Open Quantum Materials Database"}, "values": {"sites": {"Sc1": {"Vzz_1e21_V_per_m2": -0.04}, "Sc2": {"Vzz_1e21_V_per_m2": 0.56, "asymmetry": 0.0, "isotope": "45Sc", "quadrupole_coupling_size_MHz": 2.98, "highest_NQR_line_MHz": 0.639}, "Ga": {"Vzz_1e21_V_per_m2": -18.7, "asymmetry": 0.0, "Vzz_axis": "along c", "isotope": "69Ga", "quadrupole_coupling_size_MHz": 77.2, "highest_NQR_line_MHz": 38.6}, "Si": {"Vzz_1e21_V_per_m2": -9.34, "asymmetry": 0.0}, "N": {"Vzz_1e21_V_per_m2": 0.29, "asymmetry": 0.0, "isotope": "14N", "quadrupole_coupling_size_MHz": 0.142, "highest_NQR_line_MHz": 0.106}}}, "ground_state": {"method": "r²SCAN", "program": "dft", "energy_above_hull_meV_per_atom": 137, "magnetic_order": "none"}, "notes_on_the_results": {"notes": ["By Löwdin's projections, Ga's p orbital along the axis of Vzz holds 1.16 electrons, and the two across it 0.64 each on average. These counts move charge from anions to cations, so they compare only between sites with like neighbours, and to about 0.03 electron. In our tests such counts followed large changes of a gradient, but not always those of about 10%.", "At Sc1, Sc2, Si and N, a coarser mesh of k-points may change the gradient by up to a quarter, or by 0.04 × 10²¹ V/m² where it is small.", "At Sc1 the asymmetry comes out as 0.00, and 45Sc's coupling and highest NQR line as 0.206 and 0.044 MHz. Only Vzz is given as a value, and it shows only that the gradient is near zero, since in a metal so small a one may be mostly the k-mesh's noise."]}, "run_times": {"this_property": ["r²SCAN single point with electric field gradients (8 atoms, 3,750 k-points): 10 s on 16 vCPUs (AMD EPYC).", "r²SCAN single point with electric field gradients (8 atoms, 2,000 k-points): 25 s on 4 vCPUs (Intel Xeon).", "r²SCAN single point (8 atoms, 900 k-points): 17 s on 4 vCPUs (AMD EPYC).", "Together these used 5.5 vCPU-minutes."]}}